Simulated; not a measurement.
{"formula": "CaIn2P2", "space_group": "P6_3/mmc", "property": "Bader charges", "method": {"name": "r²SCAN, with Bader's analysis of the density", "program": "our DFT code", "known_error": "In our tests on over 100 crystals, our DFT code's and VASP's mean charges of an element differed by 0.01 e in the median, and by about 0.3 e at most, in perchlorates, where our DFT code's match a calculation with all the electrons."}, "notes": ["A Bader charge is not an oxidation state: in a salt it's usually smaller, and in an alloy it also counts how the atoms share the space.", "Our own script averages the atoms' charges, and gives any maximum of the density on a bond between two like atoms of a non-metal or metalloid to those atoms."], "structure": {"cell": {"a": 4.049, "c": 17.479}, "sites": [["Ca", "2a", 0, 0, 0], ["In", "4f", "1/3", "2/3", 0.1701], ["P", "4f", "1/3", "2/3", 0.6027]], "relaxed_in": "r²SCAN", "starting_structure": "a measured one from the Crystallography Open Database"}, "values": {"mean_charges_e": {"Ca": 1.46, "In": 0.67, "P": -1.39}, "mean_basin_volumes_Å3": {"Ca": 13.8, "In": 24.8, "P": 30.3}}, "ground_state": {"method": "r²SCAN", "program": "our DFT code", "energy_above_hull_meV_per_atom": 0, "magnetic_order": "none"}, "notes_on_the_results": {"notes": ["The remaining notes are on the crystal's structure and ground state.", "At its size, the gap in r²SCAN is typically 20 to 40% too narrow, by our tests, and can be under half the real one."]}, "run_times": {"this_property": ["Our DFT code, r²SCAN single point with Bader charges (10 atoms, 243 k-points): 6 s on 4 vCPUs (AMD EPYC)."]}}